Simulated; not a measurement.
{"series": "Core levels of the products of the adsorption of ZnEt2 on bare silicides and aluminides", "what_changes": "the compound", "about": "These values are gathered from the members' own records, and the series may have further members that aren't given here. A pair of members is compared in the methods that have both. The methods disagree on it if two put it in opposite orders, each by more than any stated margin, and it's otherwise too close to tell if one is within that margin. Signs are counted likewise. A percentage is null where the mean size is within the margin. Agreement between methods doesn't show that they're right.", "quantities": [{"quantity": "Zn 2p3/2 binding energy from the Fermi level, in eV", "methods_and_checks": ["Plane-wave PAW DFT in VASP 6.6.1, as the difference of total energies with and without a core hole, corrected on a surface for the hole's periodic images. Each functional takes the same structure, which r²SCAN+rVV10 in our DFT code relaxed, mostly from a learned potential's proposal. Each element's binding energies are tied to one measured line, so the functionals' agreement on their size shows little, and it's their changes between members that test them. The runs have a frozen core, and on our test molecules r²SCAN's 2p shifts of Al, Si, P and S were on average 6 to 7% larger than all-electron PySCF's, by up to 0.6 eV, and some metals' were off by as large a share or more. A small shift whose initial- and final-state parts nearly cancel can be off by a larger one. A member with unlike atoms of an element gives the sort that its note names. Unless the quantity names an element, that atom can be of another element from one member to the next, as the one that binds comes first. Outside metals each face has its own zero, its vacuum level, so a change of binding energy between faces includes that of their potentials, and spectra wouldn't show it as it stands. Members can differ in their site and coverage, and their own records have the known errors."], "members": [{"member": "bare CoSi₂(111), ending in a Si–Co–Si trilayer", "note": "2p3/2 of Zn in C2H5Zn, bonded to C, and to 3 Si and 2 Co of the surface; its sort is unchecked against measurements", "r²SCAN": 1020.81, "RPBE": 1020.87, "PBEsol": 1020.92}, {"member": "bare NiSi(010), in the setting Pnma, whose b is the shortest axis", "note": "2p3/2 of Zn in C2H5Zn, bonded to C, and to 2 Si and 2 Ni of the surface; its sort is unchecked against measurements", "r²SCAN": 1021.23, "RPBE": 1021.25, "PBEsol": 1021.27}, {"member": "bare RuAl(110)", "note": "2p3/2 of Zn in C2H5Zn, bonded to C, and to 2 Ru of the surface; its sort is unchecked against measurements", "r²SCAN": 1020.83, "RPBE": 1020.88, "PBEsol": 1020.87}], "agreement": {"margin": 0.1, "all methods": {"on_each_member's_sign": {"agree": 3, "disagree": 0}, "on_each_pair's_order": {"agree": 2, "disagree": 0, "too_close_to_tell": 1}}, "RPBE against r²SCAN": {"on_each_member's_sign": {"agree": 3, "disagree": 0}, "on_each_pair's_order": {"agree": 2, "disagree": 0, "too_close_to_tell": 1}, "mean_difference": 0.0433, "mean_absolute_difference_as_percent_of_the_mean_size": 0.0, "mean_absolute_difference_in_changes_between_members_as_percent_of_their_mean_size": 9.5}, "PBEsol against r²SCAN": {"on_each_member's_sign": {"agree": 3, "disagree": 0}, "on_each_pair's_order": {"agree": 2, "disagree": 0, "too_close_to_tell": 1}, "mean_difference": 0.0633, "mean_absolute_difference_as_percent_of_the_mean_size": 0.0, "mean_absolute_difference_in_changes_between_members_as_percent_of_their_mean_size": 16.7}}}, {"quantity": "shift from free ZnEt2's Zn bonded to 2 C, in eV", "methods_and_checks": ["Plane-wave PAW DFT in VASP 6.6.1, as the difference of total energies with and without a core hole, corrected on a surface for the hole's periodic images. Each functional takes the same structure, which r²SCAN+rVV10 in our DFT code relaxed, mostly from a learned potential's proposal. Each element's binding energies are tied to one measured line, so the functionals' agreement on their size shows little, and it's their changes between members that test them. The runs have a frozen core, and on our test molecules r²SCAN's 2p shifts of Al, Si, P and S were on average 6 to 7% larger than all-electron PySCF's, by up to 0.6 eV, and some metals' were off by as large a share or more. A small shift whose initial- and final-state parts nearly cancel can be off by a larger one. A member with unlike atoms of an element gives the sort that its note names. Unless the quantity names an element, that atom can be of another element from one member to the next, as the one that binds comes first. Outside metals each face has its own zero, its vacuum level, so a change of binding energy between faces includes that of their potentials, and spectra wouldn't show it as it stands. Members can differ in their site and coverage, and their own records have the known errors."], "members": [{"member": "bare CoSi₂(111), ending in a Si–Co–Si trilayer", "note": "2p3/2 of Zn in C2H5Zn, bonded to C, and to 3 Si and 2 Co of the surface; counted from free ZnEt2's Zn bonded to 2 C; its sort is unchecked against measurements", "r²SCAN": -2.31, "RPBE": -2.35, "PBEsol": -2.25}, {"member": "bare NiSi(010), in the setting Pnma, whose b is the shortest axis", "note": "2p3/2 of Zn in C2H5Zn, bonded to C, and to 2 Si and 2 Ni of the surface; counted from free ZnEt2's Zn bonded to 2 C; its sort is unchecked against measurements", "r²SCAN": -2.47, "RPBE": -2.49, "PBEsol": -2.37}, {"member": "bare RuAl(110)", "note": "2p3/2 of Zn in C2H5Zn, bonded to C, and to 2 Ru of the surface; counted from free ZnEt2's Zn bonded to 2 C; its sort is unchecked against measurements", "r²SCAN": -2.84, "RPBE": -2.82, "PBEsol": -2.69}], "agreement": {"margin": 0.1, "all methods": {"on_each_member's_sign": {"agree": 3, "disagree": 0}, "on_each_pair's_order": {"agree": 3, "disagree": 0}}, "RPBE against r²SCAN": {"on_each_member's_sign": {"agree": 3, "disagree": 0}, "on_each_pair's_order": {"agree": 3, "disagree": 0}, "mean_difference": -0.0133, "mean_absolute_difference_as_percent_of_the_mean_size": 1.0, "mean_absolute_difference_in_changes_between_members_as_percent_of_their_mean_size": 11.3}, "PBEsol against r²SCAN": {"on_each_member's_sign": {"agree": 3, "disagree": 0}, "on_each_pair's_order": {"agree": 3, "disagree": 0}, "mean_difference": 0.103, "mean_absolute_difference_as_percent_of_the_mean_size": 4.1, "mean_absolute_difference_in_changes_between_members_as_percent_of_their_mean_size": 17.0}}}, {"quantity": "C 1s binding energy from the Fermi level, in eV", "methods_and_checks": ["Plane-wave PAW DFT in VASP 6.6.1, as the difference of total energies with and without a core hole, corrected on a surface for the hole's periodic images. Each functional takes the same structure, which r²SCAN+rVV10 in our DFT code relaxed, mostly from a learned potential's proposal. Each element's binding energies are tied to one measured line, so the functionals' agreement on their size shows little, and it's their changes between members that test them. The runs have a frozen core, and on our test molecules r²SCAN's 2p shifts of Al, Si, P and S were on average 6 to 7% larger than all-electron PySCF's, by up to 0.6 eV, and some metals' were off by as large a share or more. A small shift whose initial- and final-state parts nearly cancel can be off by a larger one. A member with unlike atoms of an element gives the sort that its note names. Unless the quantity names an element, that atom can be of another element from one member to the next, as the one that binds comes first. Outside metals each face has its own zero, its vacuum level, so a change of binding energy between faces includes that of their potentials, and spectra wouldn't show it as it stands. Members can differ in their site and coverage, and their own records have the known errors."], "members": [{"member": "bare CoSi₂(111), ending in a Si–Co–Si trilayer", "note": "1s of C in C2H5, bonded to 2 H and C, and to Si of the surface; its sort is unchecked against measurements", "r²SCAN": 283.25, "RPBE": 283.35, "PBEsol": 283.42}, {"member": "bare NiSi(010), in the setting Pnma, whose b is the shortest axis", "note": "1s of C in C2H5, bonded to 2 H and C, and to Si of the surface; its sort is unchecked against measurements", "r²SCAN": 283.65, "RPBE": 283.71, "PBEsol": 283.75}, {"member": "bare RuAl(110)", "note": "1s of C in C2H5, bonded to 2 H and C, and to 2 Ru of the surface; its sort is unchecked against measurements", "r²SCAN": 284.68, "RPBE": 284.71, "PBEsol": 284.8}], "agreement": {"margin": 0.1, "all methods": {"on_each_member's_sign": {"agree": 3, "disagree": 0}, "on_each_pair's_order": {"agree": 3, "disagree": 0}}, "RPBE against r²SCAN": {"on_each_member's_sign": {"agree": 3, "disagree": 0}, "on_each_pair's_order": {"agree": 3, "disagree": 0}, "mean_difference": 0.0633, "mean_absolute_difference_as_percent_of_the_mean_size": 0.0, "mean_absolute_difference_in_changes_between_members_as_percent_of_their_mean_size": 4.9}, "PBEsol against r²SCAN": {"on_each_member's_sign": {"agree": 3, "disagree": 0}, "on_each_pair's_order": {"agree": 3, "disagree": 0}, "mean_difference": 0.13, "mean_absolute_difference_as_percent_of_the_mean_size": 0.0, "mean_absolute_difference_in_changes_between_members_as_percent_of_their_mean_size": 4.9}}}, {"quantity": "shift from free ZnEt2's C bonded to 2 H, C and Zn, in eV", "methods_and_checks": ["Plane-wave PAW DFT in VASP 6.6.1, as the difference of total energies with and without a core hole, corrected on a surface for the hole's periodic images. Each functional takes the same structure, which r²SCAN+rVV10 in our DFT code relaxed, mostly from a learned potential's proposal. Each element's binding energies are tied to one measured line, so the functionals' agreement on their size shows little, and it's their changes between members that test them. The runs have a frozen core, and on our test molecules r²SCAN's 2p shifts of Al, Si, P and S were on average 6 to 7% larger than all-electron PySCF's, by up to 0.6 eV, and some metals' were off by as large a share or more. A small shift whose initial- and final-state parts nearly cancel can be off by a larger one. A member with unlike atoms of an element gives the sort that its note names. Unless the quantity names an element, that atom can be of another element from one member to the next, as the one that binds comes first. Outside metals each face has its own zero, its vacuum level, so a change of binding energy between faces includes that of their potentials, and spectra wouldn't show it as it stands. Members can differ in their site and coverage, and their own records have the known errors."], "members": [{"member": "bare CoSi₂(111), ending in a Si–Co–Si trilayer", "note": "1s of C in C2H5, bonded to 2 H and C, and to Si of the surface; counted from free ZnEt2's C bonded to 2 H, C and Zn; its sort is unchecked against measurements", "r²SCAN": -0.91, "RPBE": -1.02, "PBEsol": -1.0}, {"member": "bare NiSi(010), in the setting Pnma, whose b is the shortest axis", "note": "1s of C in C2H5, bonded to 2 H and C, and to Si of the surface; counted from free ZnEt2's C bonded to 2 H, C and Zn; its sort is unchecked against measurements", "r²SCAN": -1.09, "RPBE": -1.18, "PBEsol": -1.14}, {"member": "bare RuAl(110)", "note": "1s of C in C2H5, bonded to 2 H and C, and to 2 Ru of the surface; counted from free ZnEt2's C bonded to 2 H, C and Zn; its sort is unchecked against measurements", "r²SCAN": -0.03, "RPBE": -0.15, "PBEsol": -0.01}], "agreement": {"margin": 0.1, "all methods": {"on_each_member's_sign": {"agree": 2, "disagree": 0, "too_close_to_tell": 1}, "on_each_pair's_order": {"agree": 3, "disagree": 0}}, "RPBE against r²SCAN": {"on_each_member's_sign": {"agree": 2, "disagree": 0, "too_close_to_tell": 1}, "on_each_pair's_order": {"agree": 3, "disagree": 0}, "mean_difference": -0.107, "mean_absolute_difference_as_percent_of_the_mean_size": 15.8, "mean_absolute_difference_in_changes_between_members_as_percent_of_their_mean_size": 2.8}, "PBEsol against r²SCAN": {"on_each_member's_sign": {"agree": 2, "disagree": 0, "too_close_to_tell": 1}, "on_each_pair's_order": {"agree": 3, "disagree": 0}, "mean_difference": -0.04, "mean_absolute_difference_as_percent_of_the_mean_size": 7.9, "mean_absolute_difference_in_changes_between_members_as_percent_of_their_mean_size": 10.4}}}, {"quantity": "shift from free ZnEt2's C bonded to 3 H and C, in eV", "methods_and_checks": ["Plane-wave PAW DFT in VASP 6.6.1, as the difference of total energies with and without a core hole, corrected on a surface for the hole's periodic images. Each functional takes the same structure, which r²SCAN+rVV10 in our DFT code relaxed, mostly from a learned potential's proposal. Each element's binding energies are tied to one measured line, so the functionals' agreement on their size shows little, and it's their changes between members that test them. The runs have a frozen core, and on our test molecules r²SCAN's 2p shifts of Al, Si, P and S were on average 6 to 7% larger than all-electron PySCF's, by up to 0.6 eV, and some metals' were off by as large a share or more. A small shift whose initial- and final-state parts nearly cancel can be off by a larger one. A member with unlike atoms of an element gives the sort that its note names. Unless the quantity names an element, that atom can be of another element from one member to the next, as the one that binds comes first. Outside metals each face has its own zero, its vacuum level, so a change of binding energy between faces includes that of their potentials, and spectra wouldn't show it as it stands. Members can differ in their site and coverage, and their own records have the known errors."], "members": [{"member": "bare CoSi₂(111), ending in a Si–Co–Si trilayer", "note": "1s of C in C2H5, bonded to 3 H and C; counted from free ZnEt2's C bonded to 3 H and C; its sort is unchecked against measurements", "r²SCAN": -1.25, "RPBE": -1.36, "PBEsol": -1.3}, {"member": "bare NiSi(010), in the setting Pnma, whose b is the shortest axis", "note": "1s of C in C2H5, bonded to 3 H and C; counted from free ZnEt2's C bonded to 3 H and C; its sort is unchecked against measurements", "r²SCAN": -1.37, "RPBE": -1.47, "PBEsol": -1.4}, {"member": "bare RuAl(110)", "note": "1s of C in C2H5, bonded to 3 H and C, and to Ru of the surface; counted from free ZnEt2's C bonded to 3 H and C; its sort is unchecked against measurements", "r²SCAN": -0.5, "RPBE": -0.64, "PBEsol": -0.48}], "agreement": {"margin": 0.1, "all methods": {"on_each_member's_sign": {"agree": 3, "disagree": 0}, "on_each_pair's_order": {"agree": 2, "disagree": 0, "too_close_to_tell": 1}}, "RPBE against r²SCAN": {"on_each_member's_sign": {"agree": 3, "disagree": 0}, "on_each_pair's_order": {"agree": 3, "disagree": 0}, "mean_difference": -0.117, "mean_absolute_difference_as_percent_of_the_mean_size": 11.2, "mean_absolute_difference_in_changes_between_members_as_percent_of_their_mean_size": 4.6}, "PBEsol against r²SCAN": {"on_each_member's_sign": {"agree": 3, "disagree": 0}, "on_each_pair's_order": {"agree": 2, "disagree": 0, "too_close_to_tell": 1}, "mean_difference": -0.02, "mean_absolute_difference_as_percent_of_the_mean_size": 3.2, "mean_absolute_difference_in_changes_between_members_as_percent_of_their_mean_size": 8.0}}}, {"quantity": "shift from the substrate's own line, of a surface atom that the species has changed, in eV", "methods_and_checks": ["Plane-wave PAW DFT in VASP 6.6.1, as the difference of total energies with and without a core hole, corrected on a surface for the hole's periodic images. Each functional takes the same structure, which r²SCAN+rVV10 in our DFT code relaxed, mostly from a learned potential's proposal. Each element's binding energies are tied to one measured line, so the functionals' agreement on their size shows little, and it's their changes between members that test them. The runs have a frozen core, and on our test molecules r²SCAN's 2p shifts of Al, Si, P and S were on average 6 to 7% larger than all-electron PySCF's, by up to 0.6 eV, and some metals' were off by as large a share or more. A small shift whose initial- and final-state parts nearly cancel can be off by a larger one. A member with unlike atoms of an element gives the sort that its note names. Unless the quantity names an element, that atom can be of another element from one member to the next, as the one that binds comes first. Outside metals each face has its own zero, its vacuum level, so a change of binding energy between faces includes that of their potentials, and spectra wouldn't show it as it stands. Members can differ in their site and coverage, and their own records have the known errors."], "members": [{"member": "bare CoSi₂(111), ending in a Si–Co–Si trilayer", "note": "2p3/2 of surface Co bonded to 7 Si, and to Zn of the species; its sort is unchecked against measurements", "r²SCAN": -0.28, "RPBE": -0.28, "PBEsol": -0.27}, {"member": "bare NiSi(010), in the setting Pnma, whose b is the shortest axis", "note": "2p3/2 of surface Ni bonded to 4 Si, and to C and Zn of the species; its sort is unchecked against measurements", "r²SCAN": -0.82, "RPBE": -0.78, "PBEsol": -0.76}, {"member": "bare RuAl(110)", "note": "3d5/2 of surface Ru bonded to H, 6 Al and 4 Ru, and to 2 C of the species; its sort is unchecked against measurements", "r²SCAN": 0.48, "RPBE": 0.45, "PBEsol": 0.45}], "agreement": {"margin": 0.1, "all methods": {"on_each_member's_sign": {"agree": 3, "disagree": 0}, "on_each_pair's_order": {"agree": 3, "disagree": 0}}, "RPBE against r²SCAN": {"on_each_member's_sign": {"agree": 3, "disagree": 0}, "on_each_pair's_order": {"agree": 3, "disagree": 0}, "mean_difference": 0.00333, "mean_absolute_difference_as_percent_of_the_mean_size": 4.4, "mean_absolute_difference_in_changes_between_members_as_percent_of_their_mean_size": 5.4}, "PBEsol against r²SCAN": {"on_each_member's_sign": {"agree": 3, "disagree": 0}, "on_each_pair's_order": {"agree": 3, "disagree": 0}, "mean_difference": 0.0133, "mean_absolute_difference_as_percent_of_the_mean_size": 6.3, "mean_absolute_difference_in_changes_between_members_as_percent_of_their_mean_size": 6.9}}}]}